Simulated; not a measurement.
{"property": "capture of carriers at a defect's level", "host": "monoclinic ZrO₂", "formula": "ZrO2", "space_group": "P2_1/c", "defect": "La on a site of Zr", "symbol": "La_Zr", "level": "(0/-1)", "series": ["Capture at the levels of La_Zr in monoclinic ZrO₂", "Capture at the (0/-1) level of La_Zr in monoclinic ZrO₂, alone and with a neighbouring defect", "Capture at the (0/-1) level of defects on a site of Zr in monoclinic ZrO₂", "Capture at the (0/-1) level of La on a cation's site, in several hosts"], "method": "Every value is calculated by DFT, and not measured, in our plane-wave PAW DFT code. Each is under its method's name: the screened hybrid HSE06; DD-r²SCAN, which is r²SCAN with a share of 1/ε∞ = 0.206 of unscreened exact exchange; the middle-range hybrid HISS; or plain r²SCAN, whose gap is too narrow. The cell has 144 sites, on r²SCAN's lattice, with one mean-value k-point and smooth cutoffs centred on 510 eV (HSE06 and HISS) and 540 eV (DD-r²SCAN and r²SCAN). Each charge's start came from a search of many sites, shapes and spins in r²SCAN and HSE06, on an earlier build. HSE06 relaxed those starts. To find two states that a downhill path joins, one charge's structure is then given the other charge and relaxed. Each method relaxed both states at those spins, and followed each along the line through the minima, with closed shells kept unpolarised. Lower electronic states were searched for at both minima's structures, and not at the other points. The points take a looser SCF tolerance than the default, which moved a test's energy by under 0.2 meV. Where the carrier leaves its orbital on the defect, the difference of the two curves is extended as a straight line. Levels have Kumagai and Oba's correction (Phys. Rev. B 89, 195205), and count from that method's own band edges. The ions beyond the cell are added, as a second vibration that a point charge displaces, to the relaxation energies, Huang–Rhys factors, light, barriers and cross-sections. Cross-sections follow Alkauskas, Yan and Van de Walle (Phys. Rev. B 90, 075202), on each method's anharmonic curves. All take HSE06's electron–phonon coupling with the bands within 26 meV of the edge, uncorrected for the cell's charge, and a point charge's Sommerfeld factor at HSE06's harmonic mean mass. That analysis is by our own code. There is no spin–orbit coupling, dispersion term, vibrational entropy or narrowing of the gap by vibrations.", "lab_check": {"result": "This kind missed most of the marks that were set before it was compared with measurements. Only its levels passed. The figures are HSE06's, mostly for Si, Ge and GaN, and no gate oxide or silicon nitride was checked.", "levels": "Passed in HSE06 and DD-r²SCAN, and missed in the other two. 55 of 57 were found, and missed by 0.13 eV on average (10% of the gap), and by up to 0.67. DD-r²SCAN's missed by 0.13, HISS's by 0.18 and r²SCAN's by 0.28. Differences within a host missed by 0.14 eV, which is 90% of their mean size, though those over 0.2 eV had the right sign in 93% of pairs. The only three in oxides (Ga₂O₃ and ZnO) were all about 0.4 eV too shallow (34 to 71% of their depth). HSE06's gaps of GaN and AlN are 8% too narrow, and the other hybrids' 5 to 16% too wide. Oxides' gaps may be further off.", "relaxation_energies": "Missed. 20 were too large by 0.17 eV on average (53% of the measured mean), as an offset and not a factor, and the other hybrids' were larger still. In GaN about 0.07 eV of that comes from how the measured ones are defined. Changes within a host were good to 28%, and those over 0.1 eV had the right sign in 96% of pairs. Ten phonon energies were 37% too low, largely as they leave out the ions beyond the cell.", "light": "Missed. All 16 energies were too low, by 0.45 eV on average (17%; DD-r²SCAN's missed by 12% and HISS's by 11%) and by up to 1.3 in ZnO, though changes over 0.2 eV within a host all had the right sign. Ten widths in GaN were within 11% on average, but their order was unreliable.", "cross_sections": "Missed badly. 30 of 44 got a value. The 16 that release under three times their relaxation energy were off by a median factor of 10, and by up to 10⁵. The other 14 were off by a median factor of about 6,000, and by up to 10¹⁰ or more, nearly all too low, as were all 7 at attractive centres.", "barriers": "Missed. The cross-sections' own had a value for only 11, which missed by 0.02 eV on average, or as much as their size. Of the 16 classical barriers on the curves, 8 were under 0.1 eV, and the rest were 0.12 to 2.3 eV. So a high barrier or a small cross-section here doesn't show that the real capture is slow."}, "known_error": "A random sample, of 69 levels of 25 defects, was repeated in HSE06 in a cell about twice as large, at one k-point. In gaps over 2 eV the levels moved by 0.3% of the gap on average, the relaxation energies by 1.5% of their mean and the barriers by 5% of theirs. In narrower gaps those were 1.3%, 7% and 27%, the last mostly in a few cases. Cross-sections typically moved under twofold, but at worst by over 10⁵ (in Ge). By the later, fuller set of those repeats, about one in nine distances between the minima, and one in seven Huang–Rhys factors, moved by 10% or more. Searching 26 crossings in all coordinates changed their barriers by about 20% of their mean, and lowered 5 by over 0.1 eV. In a small cell, VASP's HSE06 repeated 172 sums of the two relaxation energies to 0.3% of their mean in the wider gaps, and to 0.5% in the narrower. In one more it ended in another electronic state, and was 55% higher. A barrier that rests on an extended curve is rough. Searching 61 defects again, with three times the random moves, found a lower state at 7 of their 183 stable charges (4%).", "definitions": "Q is the mass-weighted distance along the straight line from the higher charge's minimum (x = 0) to the lower's (x = 1). A charge's relaxation energy is its energy at the other's structure above its own minimum. Its phonon energy is from the cell's curvature along Q about that minimum, and its Huang–Rhys factor counts the phonons in its relaxation. A barrier on the curves is the least classical energy at which the two states meet, with the carrier at its band's edge. Tunnelling or a crossing off the line can make a real activation energy far lower, and a repulsive centre's field adds to it. Marcus's is (released − λ)²/4λ, for the mean relaxation energy λ, where the two are within twofold. A capture is inverted if it releases more than the final charge's relaxation energy. Light's energies are vertical ones, between the level and that band's edge. They're given where they lie in the gap and both charges keep the carrier on the defect, and don't show that it glows. A width is at half height, for a Gaussian. It takes one vibration along the line for all those in the cell, and so is narrower than they would give wherever soft and stiff ones both take part. A cross-section is for direct capture by many phonons alone, into one final structure, and is the coefficient over √(3kT/m), with the density-of-states mass. It leaves out capture through excited or hydrogen-like states, other vibrations, Auger capture and light, so a real one can be far larger. The carrier is taken to be in its band, though many oxides trap holes by themselves. A host's atom between the sites, with an empty site beside it, has sometimes just swung aside by about 1 Å, with its bonds whole. A small v is a vacancy.", "notes_with_values_in_HSE06_unless_they_name_another_method": ["In this host HSE06 traps a hole with no defect, about 0.18 eV from its band's edge. So a defect binds one only by as much as its level is deeper than that.", "Some of these results are doubtful; see the notes after them."], "band_gap_eV": {"HSE06": 5.29, "DD-r²SCAN": 6.01, "HISS": 6.14, "r²SCAN": 4.15}, "level_above_valence_band_eV": {"HSE06": 0.77, "DD-r²SCAN": 1.14, "HISS": 1.19, "r²SCAN": 0.17}, "distance_between_the_minima_u½Å": {"HSE06": 2.94, "DD-r²SCAN": 2.93, "HISS": 2.95, "r²SCAN": 2.54}, "longest_move_of_an_atom_Å": {"HSE06": 0.27, "DD-r²SCAN": 0.27, "HISS": 0.29, "r²SCAN": 0.21}, "part_of_each_relaxation_energy_from_ions_beyond_the_cell_eV": 0.27, "states": [{"charge": 0, "net_spin_μB": 1, "structure_in_HSE06": "One La lies on a 7-fold site of Zr, with 7 O at 2.25 to 2.45 Å.", "relaxation_is_a_rough_one_from_an_extended_curve_in": "HSE06, DD-r²SCAN and r²SCAN", "relaxation_energy_eV": {"HSE06": 1.12, "DD-r²SCAN": 1.21, "HISS": 1.32, "r²SCAN": 0.73}, "phonon_energy_meV": {"HSE06": 32, "DD-r²SCAN": 33, "HISS": 35, "r²SCAN": 27}, "Huang_Rhys_factor": {"HSE06": 29.0, "DD-r²SCAN": 31.0, "HISS": 33.0, "r²SCAN": 20.0}}, {"charge": -1, "net_spin_μB": 0, "structure_in_HSE06": "One La lies on a 7-fold site of Zr, with 7 O at 2.25 to 2.45 Å.", "relaxation_energy_eV": {"HSE06": 1.57, "DD-r²SCAN": 1.62, "HISS": 1.75, "r²SCAN": 1.21}, "phonon_energy_meV": {"HSE06": 35, "DD-r²SCAN": 35, "HISS": 37, "r²SCAN": 34}, "Huang_Rhys_factor": {"HSE06": 41.0, "DD-r²SCAN": 41.0, "HISS": 43.0, "r²SCAN": 30.0}}], "electron_capture": {"reaction": "La_Zr(0) + e⁻ → La_Zr(-1)", "centre": "neutral", "energy_released_eV": {"HSE06": 4.52, "DD-r²SCAN": 4.87, "HISS": 4.94, "r²SCAN": 3.99}, "Marcus's_barrier_eV": {"HSE06": 1.87, "DD-r²SCAN": 2.12, "HISS": 1.89, "r²SCAN": 2.36}, "emitted_light_eV": {"HSE06": 2.94, "DD-r²SCAN": 3.25, "HISS": 3.19, "r²SCAN": 2.78}, "its_width_at_0_K_eV": {"HSE06": 0.65, "DD-r²SCAN": 0.67, "HISS": 0.7, "r²SCAN": 0.61}, "direct_multiphonon_cross_section_at_300_K_cm²": {"HSE06": "under 1e-24", "DD-r²SCAN": "under 1e-24", "HISS": "under 1e-24", "r²SCAN": "under 1e-24"}, "in_HSE06": {"coupling_eV_per_u½Å": 0.027, "coupling_taken_at": "La_Zr(0)", "Sommerfeld_factor_at_300_K": 1.0}}, "hole_capture": {"reaction": "La_Zr(-1) + h⁺ → La_Zr(0)", "centre": "attractive", "energy_released_eV": {"HSE06": 0.77, "DD-r²SCAN": 1.14, "HISS": 1.19, "r²SCAN": 0.17}, "barrier_rests_on_an_extended_curve_in": "HSE06, DD-r²SCAN and r²SCAN", "barrier_on_the_curves_eV": {"HSE06": 0.03, "DD-r²SCAN": 0.0, "HISS": 0.01}, "Marcus's_barrier_eV": {"HSE06": 0.06, "DD-r²SCAN": 0.01, "HISS": 0.02, "r²SCAN": 0.17}, "absorbed_light_that_frees_the_carrier_eV": {"HSE06": 2.35, "DD-r²SCAN": 2.76, "HISS": 2.94, "r²SCAN": 1.37}, "doubts_on_the_cross_section": "A value over 1.3e-14 cm² passes what s-wave scattering allows at 300 K, so it only shows that the capture is very fast.", "direct_multiphonon_cross_section_at_300_K_cm²": {"HSE06": 4e-14, "DD-r²SCAN": 1.2e-13, "HISS": 1.1e-13, "r²SCAN": 1.3e-15}, "its_range_among_the_hybrids_in_decades": 0.5, "in_HSE06": {"coupling_eV_per_u½Å": 0.017, "coupling_taken_at": "La_Zr(0)", "Sommerfeld_factor_at_300_K": 13.0, "coefficient_at_300_K_cm³_per_s": 2.6e-07, "cross_section_cm²": {"150 K": 7.1e-14, "450 K": 2.9e-14}, "its_activation_energy_near_300_K_eV": -0.02}}, "agreement_between_methods": {"the_level_lies": {"in the gap's lower half": "HSE06, DD-r²SCAN, HISS and r²SCAN"}, "the_lower_barrier_on_the_curves_is": {"the hole's": "HSE06, DD-r²SCAN, HISS and r²SCAN"}, "the_electron's_capture_is": {"inverted": "HSE06, DD-r²SCAN, HISS and r²SCAN"}, "the_hole's_capture_is": {"not inverted": "HSE06, DD-r²SCAN, HISS and r²SCAN"}, "range_of_λ_among_the_hybrids_as_percent_of_its_mean": 13}, "atoms_in_HSE06": {"orbital_that_takes_the_carrier": "By Löwdin's projections at x = 0.5 and one k-point, which can make like atoms differ, it has 39% on O3 (mostly p) and 35% on O8 (mostly p), and 8% on the half of the atoms that is furthest from the defect.", "bonds_and_near_distances_that_change_most_Å_from_0_to_-1": ["O3–O8 2.10 → 2.44", "Zr2–O10 2.120 → 2.253", "O8–Zr3 2.216 → 2.094", "O3–La1 2.369 → 2.254", "Zr2–O8 2.472 → 2.359", "Zr2–O3 2.051 → 1.970", "Zr1–O9 2.076 → 2.155"], "columns": "atom | place at x = 0, in Å from the defect's middle | move to x = 1, in Å | moments at x = 0 and 1, in μB | Bader charges likewise", "nearest_atoms": ["La1 | 0.00 0.00 0.00 | -0.07 -0.03 0.00 | 0.04 0.00 | 2.20 2.18", "O1 | 1.14 -1.80 -0.74 | -0.01 -0.01 -0.01 | 0.00 0.00 | -1.33 -1.33", "O2 | -0.91 1.53 -1.50 | -0.01 0.01 -0.01 | 0.00 0.00 | -1.38 -1.38", "O3 | 2.10 1.01 0.46 | -0.26 0.07 0.01 | 0.46 0.00 | -1.07 -1.33", "O4 | 0.72 -0.80 2.12 | 0.00 -0.02 0.00 | 0.01 0.00 | -1.33 -1.33", "O5 | -1.73 -1.28 1.11 | -0.05 -0.03 0.03 | 0.01 0.00 | -1.38 -1.39", "O7 | -1.28 -1.21 -1.70 | -0.03 -0.03 -0.03 | 0.01 0.00 | -1.38 -1.39", "Zr1 | 2.40 0.28 2.42 | 0.01 0.07 -0.12 | 0.00 0.00 | 2.71 2.71", "Zr2 | 2.86 2.65 -0.50 | -0.01 -0.11 0.12 | -0.01 0.00 | 2.73 2.72", "O8 | 3.98 1.39 1.31 | 0.11 0.07 0.00 | 0.43 0.00 | -1.11 -1.39", "O9 | 3.08 -1.20 3.72 | 0.00 0.02 -0.04 | 0.00 0.00 | -1.39 -1.39", "O10 | 3.93 4.09 -1.63 | 0.00 -0.01 0.02 | 0.00 0.00 | -1.39 -1.40", "Zr3 | 4.63 2.99 2.70 | 0.01 -0.04 -0.03 | 0.02 0.00 | 2.72 2.72"]}, "curves_in_HSE06": {"columns": "x | Q in u½Å | the cell's energy in eV above its own minimum, of La_Zr(0) | of La_Zr(-1). Brackets mark a point that the curve leaves out, as one charge's electrons are changing their state there or before it, and a dash one that wasn't obtained.", "points": ["-1.39 | -4.08 | 2.613 | (7.746)", "-1.05 | -3.08 | 1.417 | 5.783", "-0.71 | -2.09 | 0.619 | 3.978", "-0.37 | -1.10 | 0.163 | 2.517", "0.00 | 0.00 | 0.000 | 1.303", "0.25 | 0.73 | 0.064 | 0.723", "0.50 | 1.47 | 0.241 | 0.318", "0.75 | 2.20 | 0.495 | 0.079", "1.00 | 2.94 | (0.649) | 0.000", "1.33 | 3.92 | (0.782) | 0.138", "1.70 | 4.99 | (1.229) | 0.600", "2.06 | 6.06 | (2.011) | 1.402", "2.45 | 7.19 | (3.189) | 2.603"]}, "host_crystal": {"primitive_cell_Å": ["5.1534 0.0000 -0.0098", "0.0000 5.2249 0.0000", "-0.8617 0.0000 5.2606"], "supercell_matrix": [[-1, -2, -1], [1, -2, 1], [-2, 1, 1]], "nearest_image_Å": 12.5, "means_over_directions_in_r²SCAN": {"optical_permittivity": 4.86, "static_permittivity": 20.1, "mean_longitudinal_optical_phonon_meV": 87}, "masses_of_one_band_and_valley_in_HSE06": {"electron": {"density_of_states": 3.1, "harmonic_mean": 1.4}, "hole": {"density_of_states": 3.3, "harmonic_mean": 2.6}}}, "notes_on_the_results": {"notes_with_values_in_HSE06_unless_they_name_another_method": ["The search for starts, in HSE06 or r²SCAN, met a state well under its own lowest La_Zr(0), at this charge or another, in which the host had rearranged further or another defect had formed. That state wasn't taken as a start."]}, "run_times": ["HSE06 relaxation and search for lower electronic states in our DFT code, 3 runs (144 atoms): 24 to 48 s each on one H100.", "HSE06 in our DFT code: both charges' relaxations, the points of both curves, and the searches for lower electronic states (144 atoms): 213 s on one H100.", "HSE06 relaxation of the perfect supercell, and band edges in the primitive cell, in our DFT code (144 atoms): 16 s on one H200.", "HSE06 electron–phonon couplings with the band edges in our DFT code (144 atoms): 90 s on one H100.", "DD-r²SCAN in our DFT code: both charges' relaxations, the points of both curves, and the searches for lower electronic states (144 atoms): 261 s on one H100.", "DD-r²SCAN relaxation of the perfect supercell, and band edges in the primitive cell, in our DFT code (144 atoms): 24 s on one H200.", "HISS in our DFT code: both charges' relaxations, the points of both curves, and the searches for lower electronic states (144 atoms): 215 s on one H100.", "HISS relaxation of the perfect supercell, and band edges in the primitive cell, in our DFT code (144 atoms): 33 s on one H200.", "r²SCAN in our DFT code: both charges' relaxations, the points of both curves, and the searches for lower electronic states (144 atoms): 915 s on 32 vCPUs (AMD EPYC 9755).", "r²SCAN relaxation of the perfect supercell, and band edges in the primitive cell, in our DFT code (144 atoms): 12 s on 32 vCPUs (AMD EPYC)."]}